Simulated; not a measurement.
{"formula": "RaPuF6", "space_group": "R-3m", "property": "relaxed structure and formation energy", "method": {"name": "r²SCAN+U (U = 1 eV on Pu)", "program": "dft", "known_error": "On 18 oxides and halides of Np and Pu in our tests, each left out of the fit of its elements' energies, it missed measured formation enthalpies by 0.04 eV per atom on average, but, partly against estimated enthalpies, it put some halides 0.05 to 0.27 too low."}, "notes": ["DFT took every step of the relaxation. No distortion of lower symmetry was looked for, except any that an order of spins or orbitals brings, so the crystal may be unstable against one.", "The values with spin–orbit coupling rest on a further run, with no atom moved and the spins started along c. All the others leave it out.", "The hull is built from a list of measured and predicted phases of these elements, in the same method. Most of those were relaxed by a learned potential and then loosely by DFT, which in a few left the potential's cell as it was.", "The energies of the metals with a U, and of O₂, F₂ and Cl₂, each have a shift that is fitted to measured formation enthalpies.", "The density takes Pu's mass number as 244.", "The formation energy is relative to bcc Ra, Pu's fitted energy and F₂'s fitted energy.", "Our list of phases has no other structure of this formula, so none was compared.", "Nearly all the compounds of Ra from which the hull is built are copies of like elements' compounds, so a missing competing phase is likelier than usual.", "The moments on plutonium are the spins alone, without the orbital moment, which opposes the spin and is usually as large or larger. The real moments on plutonium, and their order, may be quite different, or they may vanish.", "Radium and plutonium have no stable isotopes, so this crystal is radioactive.", "The formation energy isn't corrected for spin–orbit coupling.", "In our tests on NpO₂ and PuO₂, the gap in r²SCAN+U was 0.9 to 1.4 eV too narrow (against the measured gaps in McCleskey et al., J. Appl. Phys. 113, 013515, 2013).", "r²SCAN+U can choose the wrong magnetic order, or give one to a crystal that really has none."], "caution": "Some of these results are doubtful; see the notes after them.", "values": {"formation_energy_eV_per_atom": -3.904, "energy_above_hull_meV_per_atom": 59, "band_gap_eV": 2.23, "gap_is_direct": false, "least_direct_gap_eV": 2.27, "density_g_per_cm3": 4.28, "volume_Å3_per_atom": 28.36, "magnetic_order": "ferromagnetic", "kind_of_order_is_decided_in_this_method": false, "net_moment_μB_per_formula_unit": 4.0, "band_gap_with_spin_orbit_eV": 2.3, "dimensions_of_bonding": 3, "is_polar": false, "nearest_neighbours_Å": {"Pu–F": 2.17, "Ra–F": 2.68}, "neighbours": {"Ra": "6 F at 2.68 Å [RaF₆ octahedron]", "Pu": "6 F at 2.17 Å [PuF₆ octahedron]", "F": "1 Pu at 2.17 Å and 1 Ra at 2.68 Å"}, "lowest_mixture_of_other_formulas": [{"formula": "PuF4", "space_group": "C2/c", "share_of_atoms": 0.625, "formation_energy_eV_per_atom": -3.89, "structure_is_from": "the Materials Project"}, {"formula": "RaF2", "space_group": "Fm-3m", "share_of_atoms": 0.375, "formation_energy_eV_per_atom": -4.086}], "energy_above_that_mixture_meV_per_atom": 59}, "structure": {"cell": {"a": 6.722, "c": 17.395}, "sites": [["Ra", "3a", 0, 0, 0], ["Pu", "3b", 0, 0, 0.5], ["F", "18h", 0.1481, 0.8519, 0.5753]], "relaxed_in": "r²SCAN+U (U = 1 eV on Pu)", "before_relaxation": {"source": "a guess, made by putting other elements into another crystal's structure, with its cell estimated from like compounds, by learned potentials and a fit to DFT's volumes", "left_out_as_compressed": true, "compared_with": "the relaxed cell, which is over 3% larger"}}, "notes_on_the_results": {"notes": ["The lowest orders that were compared lie within 1 meV per magnetic atom of each other, so in this method the crystal would order only below about 10 K, if at all, unless other pairs of spins couple more strongly.", "Through its 6 F, Ra shares corners with 6 Pu. Through its 6 F, Pu shares corners with 6 Ra.", "The magnetic order is undecided, since the lowest states are too close to rank with confidence.", "Occupations of the f shells' natural orbitals, out of 1 for each spin, with U = 1 eV on Pu: Pu, majority 0.99, 0.98 × 3, 0.13 × 2, 0.07 and minority 0.10 × 2, 0.09, 0.04 × 3, 0.00. These 5f orbitals are found without spin–orbit coupling, which would mix them, so the real states are combinations of them.", "The electrons with a U may settle in several states, and this is the lowest that a search found in this cell.", "The band gap is indirect, from the zone-boundary point k = (0, 0.5, 1) to the zone-boundary point k = (0.5, 0, 0.5). Both edges of the gap belong to the majority spin. The least direct gap within one spin lies at the zone-boundary point k = (0, 0.5, 1). Here k is in the reciprocal axes of the conventional cell."]}, "run_times": {"relaxation_and_ground_state": ["r²SCAN+U single point, 10 runs (spin-polarised): from 11 s (8 atoms, 50 k-points, light settings) to 74 s (8 atoms, 6×6×6 k-mesh) on 4 vCPUs (Intel Xeon), summing to 5.8 min.", "r²SCAN+U single point (16 atoms, 108 k-points, spin-polarised): 63 s on 16 vCPUs (Intel Xeon).", "r²SCAN+U search for the lowest filling of the orbitals, 2 runs (8 atoms, 16 k-points, spin-polarised, light settings): 21 to 27 s each on 4 vCPUs (Intel Xeon).", "r²SCAN+U relaxation, 2 runs (8 atoms, 50 k-points, spin-polarised): 87 s (2 steps) and 2.6 min (9 steps) on 4 vCPUs (Intel Xeon).", "r²SCAN+U single point with band energies (8 atoms, 6×6×6 k-mesh, bands at 32 k-points, spin-polarised): 33 s on 16 vCPUs (Intel Xeon).", "r²SCAN+U single point with band energies, 2 runs (8 atoms, spin-polarised): 47 s (3×3×3 k-mesh, bands at 9 k-points) and 75 s (6×6×6 k-mesh, bands at 16 k-points) on 4 vCPUs (Intel Xeon).", "r²SCAN+U+SOC single point with band energies (8 atoms, 3×3×3 k-mesh, bands at 9 k-points): 2.0 min on 4 vCPUs (Intel Xeon).", "Together these used 84 vCPU-minutes."]}}